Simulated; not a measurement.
{"formula": "CaAsS3", "space_group": "P2_1/c", "property": "large polarons", "method": {"name": "r²SCAN, by Fröhlich's model and Feynman's solution of it, from the band masses, the Born charges and the vibrations at Γ", "program": "dft", "known_error": "In our tests on six simple semiconductors and halides, the electrons' coupling lay within 20% of the value that follows from measurements in five (listed by Devreese, arXiv:cond-mat/0004497) and was half of it in CuCl (whose measured phonon we took from memory), and holes, edges of d or f bands and compounds of Pb, Bi or Po weren't tested."}, "notes": ["Spin–orbit coupling is left out. Where an edge is made of the levels of As, other than s levels, it can change that carrier's mass severalfold, and the other values change with the mass.", "Masses are in electron masses, at the polar phonons' energy from each band edge, and α is the Fröhlich coupling. The model leaves out short-range forces, which can trap a carrier whatever its α.", "Here k is in the reciprocal vectors of the cell that is given.", "The remaining notes are on the crystal's structure and ground state.", "The gap in r²SCAN is typically 20 to 30% too narrow, by our tests."], "structure": {"cell": {"a": 6.731, "b": 7.373, "c": 11.407, "beta": 123.82}, "sites": [["Ca", "4e", 0.2137, 0.1201, 0.2565], ["As", "4e", 0.1474, 0.6151, 0.0712], ["S", "4e", 0.0791, 0.1813, 0.9255], ["S", "4e", 0.2822, 0.7032, 0.9485], ["S", "4e", 0.406, 0.0152, 0.767]], "relaxed_in": "r²SCAN", "starting_structure": "a calculated one from the Alexandria database"}, "values": {"electron_frohlich_coupling": 3.1, "electron_polaron_binding_meV": 88, "electron_polaron_mass_m_e": 3.8, "hole_frohlich_coupling": null, "hole_polaron_binding_meV": null, "hole_polaron_mass_m_e": null, "mean_longitudinal_polar_phonon_meV": 27}, "ground_state": {"method": "r²SCAN", "program": "dft", "energy_above_hull_meV_per_atom": 53, "magnetic_order": "none"}, "notes_on_the_results": {"notes": ["ε∞ is 5.46 and ε₀ is 12.2, and 1/ε∞ − 1/ε₀, as a mean over directions, is 0.0999. The longitudinal polar modes that screen most lie between 15 and 56 meV. One mean stands for them only roughly.", "Electrons, at the zone-boundary point k = (0.5, 0, 0): the conductivity mass is 1.6, and α uses ⟨√m⟩² = 1.8. Summed over the polar modes, α is 3.10, and with a mean phonon of 27 meV the length √(ħ/2mω) is 8.7 Å. The polaron is bound by 87.7 meV, and its mass is 3.8. With the band's anisotropy, the coupling is taken to add to the polaron's mass as α = 3.84 would in a round band. By direction and band, the masses run from about 0.78 to 4.6 or more, so one mass stands for them only roughly.", "Holes, at the zone-boundary point k = (0.5, 0.5, −0.5): the conductivity mass is 2.0, and α uses ⟨√m⟩² = 2.4, over 2 bands. Summed over the polar modes, α is 3.52, and with a mean phonon of 27 meV the length √(ħ/2mω) is 7.6 Å. The polaron is bound by 100 meV, and its mass is 5.4. With the band's anisotropy, the coupling is taken to add to the polaron's mass as α = 4.14 would in a round band. The bands' mixing, which is left out, would make the polaron heavier. By direction and band, the masses run from about 0.95 to 14 or more, so one mass stands for them only roughly. None of these numbers for the holes counts as a value, since in r²SCAN another valley at a point near k = (0.26, 0, −0.22), or a flat stretch of the band, lies within 0.05 eV of their edge, and the model leaves that out."]}, "run_times": {"this_property": ["r²SCAN DFPT Γ-point phonons, permittivity and Born charges with their ground state (20 atoms, 36 k-points, further k-points of its own for the field's response): 34 s on 16 vCPUs (AMD EPYC).", "r²SCAN single point with band energies, 4 runs (20 atoms, 24 k-points): from 5 s (bands at 27 k-points) to 30 s (bands at 105 k-points) on 16 vCPUs, summing to 60 s.", "Together these used 25 vCPU-minutes."]}}